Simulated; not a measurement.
{"formula": "DyCo6Ge6", "space_group": "P6/mmm", "property": "electric field gradients and quadrupole couplings", "method": {"name": "r²SCAN", "program": "our DFT code", "known_error": "In our tests on 74 crystals, none a known magnet or with a U, 83 quadrupole couplings lay typically 10% from the measured ones, but small ones can be far off, and in four salts with nearly degenerate d orbitals Fe's Mössbauer splittings were mostly 1.6 to 3 times too large."}, "notes": ["The gradients are for atoms at rest. Vzz is the tensor's principal value of largest size. A coupling is the size of eQVzz/h, for the isotope's tabulated quadrupole moment Q (Stone, IAEA, INDC(NDS)-0833, 2021). A site's number counts its element's sites in the structure's order.", "In our tests on five metals of lanthanides with 4f in the core, each relaxed in both codes, our DFT code's and VASP's gradients at atoms other than the lanthanide and Pt differed by up to a quarter, and small ones and their asymmetries by more.", "Any hyperfine field from the 4f moments of Dy is left out.", "The remaining notes are on the crystal's structure and ground state.", "Dy is calculated as trivalent, with its 4f electrons held in the core, so their moment and levels are left out. Its PAW file is pslibrary's, regenerated with an added f projector that was set by agreement with VASP.", "r²SCAN puts the magnetic metals Cr, Fe and Co too low in energy beside many of their compounds, so one that has been made can seem unstable, most of all where that element is among its competing phases.", "r²SCAN can give a metal moments that are too large, or that the real one lacks, and can choose the wrong order."], "caution": "Some of these results are doubtful; see the notes after them.", "structure": {"cell": {"a": 5.067, "c": 7.781}, "sites": [["Dy", "1a", 0, 0, 0], ["Co", "6i", 0.5, 0, 0.2511], ["Ge", "2c", "1/3", "2/3", 0], ["Ge", "2d", "1/3", "2/3", 0.5], ["Ge", "2e", 0, 0, 0.3454]], "relaxed_in": "r²SCAN", "starting_structure": "a calculated one from the Materials Project"}, "values": {"sites": {"Dy": {"Vzz_1e21_V_per_m2": null}, "Co": {"Vzz_1e21_V_per_m2": -1.95, "asymmetry": 0.28, "Vzz_axis": "at right angles to c", "isotope": "59Co", "quadrupole_coupling_size_MHz": 19.8, "highest_NQR_line_MHz": 4.21}, "Ge1": {"Vzz_1e21_V_per_m2": -9.79, "asymmetry": 0.15, "isotope": "73Ge", "quadrupole_coupling_size_MHz": 46.4, "highest_NQR_line_MHz": 7.71}, "Ge2": {"Vzz_1e21_V_per_m2": -15.0, "asymmetry": 0.09, "isotope": "73Ge", "quadrupole_coupling_size_MHz": 71.0, "highest_NQR_line_MHz": 11.8}, "Ge3": {"Vzz_1e21_V_per_m2": -10.8, "asymmetry": 0.03, "isotope": "73Ge", "quadrupole_coupling_size_MHz": 51.0, "highest_NQR_line_MHz": 8.5}}}, "ground_state": {"method": "r²SCAN", "program": "our DFT code", "energy_above_hull_meV_per_atom": 78, "magnetic_order_without_4f_moments": "antiferromagnetic"}, "notes_on_the_results": {"notes": ["In 10²¹ V/m², Vzz comes out as −6.69 (asymmetry 0.02) at Dy. That isn't given as a value, since the 4f electrons are frozen as a round shell, which leaves out their own gradient.", "By Löwdin's projections, Co's d orbitals hold 7.97 electrons, and dxy + dx²−y² − (dxz + dyz)/2 − dz² is +0.04, with z along the axis of Vzz. These counts move charge from anions to cations, so they compare only between sites with like neighbours, and to about 0.03 electron. A positive imbalance makes Vzz more positive, but uneven p orbitals, which aren't counted, often outweigh it.", "At Ge1, Ge2 and Ge3, a coarser mesh of k-points may change the gradient by up to a quarter, or by 0.04 × 10²¹ V/m² where it is small.", "The gradients are those of the magnetic state, whose order, uneven filling of the orbitals or slight distortion can give a site a gradient or an asymmetry that the structure's symmetry forbids. Where it makes a site's atoms differ, the largest is given. Vzz runs from −1.95 to −1.71 at Co. An NQR line leaves out the hyperfine field of that order, which would split it.", "The remaining notes are on the crystal's structure and ground state.", "Another structure of this formula, one built by analogy with a form of DyFe₆Ge₆, in space group Cmc2_1, lies 5 meV per atom below the crystal."]}, "run_times": {"this_property": ["Our DFT code, r²SCAN single point with electric field gradients, 2 runs (13 atoms, spin-polarised): 2.5 min (600 k-points) and 5.0 min (1,024 k-points) on 16 vCPUs (AMD EPYC).", "Our DFT code, r²SCAN single point, 2 runs (13 atoms, 600 k-points, spin-polarised): 2.1 to 5.0 min each on 16 vCPUs (AMD EPYC).", "Together these used 3.9 vCPU-hours."]}}